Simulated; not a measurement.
{"formula": "LiZn(SO4)F", "space_group": "Pnma", "property": "surface energy and band edges", "of": {"face": "(1 0 0)", "termination": "O, with ZnSO2 at 1.19 Å beneath it as cut"}, "method": {"name": "r²SCAN on a slab, with HSE06 for the band edges that are marked so", "program": "dft", "known_error": "In our tests on ten faces, ionisation energies were on average 0.4 eV off in HSE06 and 0.8 in r²SCAN, and up to 1.1 and 1.7 too low (MgO), and seven faces' affinities 0.3 and 0.4 eV off on average, and up to 0.9 and 1.2; the surface energy is untested."}, "notes": ["The band edges are the crystal's own, and leave out the face's states in the gap.", "The cut isn't flat, but goes round some atoms.", "The slab is bare and stoichiometric. A learned potential (PET-OMat) chose its cut and starting positions, from which r²SCAN relaxed it, with its middle held. A reconstruction may have been missed.", "The remaining notes are on the crystal's structure and ground state.", "The gap in r²SCAN is typically 20 to 30% too narrow, by our tests."], "values": {"surface_energy_J_per_m2": 0.59, "ionisation_energy_eV": 8.44, "electron_affinity_eV": 3.16, "ionisation_energy_hse06_eV": 9.4, "electron_affinity_hse06_eV": 2.7, "gap_at_face_eV": 4.6, "filled_surface_states_above_valence_top_eV": 0.17, "empty_surface_states_below_conduction_bottom_eV": 0.51, "tensile_surface_stress_averaged_over_directions_N_per_m": 0.4, "outer_atoms_move_out_from_slab_middle_A": {"O": -0.02}}, "structure": {"cell": {"a": 7.374, "b": 6.298, "c": 7.459}, "sites": [["Li", "4a", 0, 0, 0], ["Zn", "4c", 0.1378, 0.25, 0.2926], ["S", "4c", 0.3663, 0.25, 0.8556], ["O", "4c", 0.0326, 0.25, 0.5367], ["O", "4c", 0.2029, 0.25, 0.9696], ["O", "8d", 0.1348, 0.5618, 0.2355], ["F", "4c", 0.3984, 0.25, 0.3612]], "relaxed_in": "r²SCAN", "starting_structure": "a calculated one from the Materials Project", "slab": {"atoms": 96, "thickness_A": 22.1, "surface_cell": {"a": 6.3, "b": 7.46, "gamma": 90.0}}}, "ground_state": {"method": "r²SCAN", "program": "dft", "energy_above_hull_meV_per_atom": 0, "magnetic_order": "none"}, "notes_on_the_results": {"notes": ["The cut breaks 8.5 Li–O (2.18 Å) and 4.3 Zn–F (1.99 Å) bonds per nm², besides 4.3 Zn–O (2.46 Å) contacts, for the two new faces together."]}, "run_times": {"this_property": ["The learned potential PET-OMat, first guess at the structure, which DFT may not use (32 atoms): 11 s on 4 vCPUs (Intel Xeon).", "The learned potential PET-OMat, screening and relaxations of candidate slabs, 3 runs (at most 128 atoms): from 4.4 min (1 face) to 22 min (12 faces) on 16 vCPUs (AMD EPYC), summing to 32 min.", "r²SCAN relaxation in a fixed cell, 8 runs (cell with vacuum): from 17 s (64 atoms, 9 k-points, 7 steps) to 44 s (96 atoms, 6 k-points, 7 steps) on 16 vCPUs, summing to 4.8 min.", "r²SCAN single point, 11 runs (cell with vacuum): from 14 s (64 atoms, 12 k-points) to 76 s (96 atoms, 8 k-points) on 16 vCPUs, summing to 5.0 min.", "r²SCAN single point, 5 runs: from 15 s (32 atoms, 48 k-points) to 31 s (64 atoms, 4 k-points, cell with vacuum) on 4 vCPUs, summing to 1.8 min.", "r²SCAN single point with band energies, 4 runs (96 atoms, cell with vacuum): from 70 s (12 k-points, bands at 16 k-points) to 2.2 min (8 k-points, bands at 14 k-points) on 16 vCPUs, summing to 6.0 min.", "r²SCAN single point with band energies, 2 runs (32 atoms, bands at 1 k-point): 12 s (36 k-points) and 16 s (3×3×3 k-mesh) on 4 vCPUs.", "HSE06 single point with band energies (32 atoms, 3×3×3 k-mesh, bands at 1 k-point): 21 s on 16 vCPUs (AMD EPYC).", "HSE06 single point, 4 runs (64 atoms, 4 k-points, cell with vacuum): 43 to 59 s each on 16 vCPUs, summing to 3.4 min.", "Together these used 14 vCPU-hours.", "These runs were for 4 cuts of its faces together."]}}